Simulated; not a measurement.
{"formula": "Ta2PtS6", "space_group": "C2/m", "property": "surface energy and work function", "of": {"face": "(2 0 -1)", "termination": "S, with 2 S at 0.52 Å beneath it as cut"}, "method": {"name": "r²SCAN+rVV10 on a slab", "program": "dft", "known_error": "In our r²SCAN tests, work functions were 0.2 eV too low on average and up to 0.7 (37 faces of 16 crystals), and five elements' mean surface energies within 21% of measurement; compounds' are untested."}, "notes": ["The surface stress is rough: in our test on one face of a metal, it went from 0.8 to 1.9 N/m with the mesh and the thickness.", "Layers, chains or molecules can stay where the learned potential left them, with forces under the limit, so the outer atoms' moves are unsure.", "The cut breaks no bond between nearest neighbours.", "The slab is bare and stoichiometric. A learned potential (PET-OMat) chose its cut and starting positions, from which r²SCAN+rVV10 relaxed it. A reconstruction may have been missed, and no other thickness was tried.", "The values leave out spin–orbit coupling."], "structure": {"cell": {"a": 11.933, "b": 3.276, "c": 9.978, "beta": 115.95}, "sites": [["Pt", "2a", 0, 0, 0], ["Ta", "4i", 0.3164, 0, 0.7067], ["S", "4i", 0.0119, 0, 0.2405], ["S", "4i", 0.2169, 0, 0.1275], ["S", "4i", 0.339, 0, 0.4586]], "relaxed_in": "r²SCAN+rVV10", "starting_structure": "a calculated one from the Open Quantum Materials Database", "slab": {"atoms": 27, "thickness_A": 17.6, "surface_cell": {"a": 3.28, "b": 9.26, "gamma": 79.8}}}, "values": {"surface_energy_J_per_m2": 0.2, "cleavage_energy_meV_per_A2": 24.4, "work_function_eV": 5.69, "tensile_surface_stress_averaged_over_directions_N_per_m": 0.1, "outer_atoms_move_out_from_slab_middle_A": {"S": 0.01}}, "ground_state": {"method": "r²SCAN+rVV10", "program": "dft", "energy_above_hull_meV_per_atom": 0, "magnetic_order": "none"}, "run_times": {"this_property": ["The learned potential PET-OMat, first guess at the structure, which DFT may not use (9 atoms): 9 s on 4 vCPUs (Intel Xeon).", "The learned potential PET-OMat, screening and relaxations of candidate slabs, 2 runs (at most 112 atoms): 78 s (1 face) and 3.1 min (15 faces) on 16 vCPUs (Intel Xeon).", "r²SCAN+rVV10 relaxation in a fixed cell, 2 runs (cell with vacuum): 22 s (27 atoms, 44 k-points, 5 steps) and 51 s (36 atoms, 22 k-points, 7 steps) on 16 vCPUs (AMD EPYC).", "r²SCAN+rVV10 single point, 4 runs: from 26 s (9 atoms, 1,224 k-points) to 58 s (27 atoms, 102 k-points, cell with vacuum) on 16 vCPUs, summing to 2.8 min.", "Together these used 2.3 vCPU-hours.", "These runs were for 2 cuts of its faces together."]}}